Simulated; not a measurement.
{"formula": "Mn2P2O7", "space_group": "C2/m", "property": "the electronic and static permittivities, Born charges and optical vibrations at Γ", "method": {"name": "the dielectric response, starting from the crystal as relaxed in RPBE", "program": "our DFT code", "run_in": "RPBE", "as_run": ["Our DFT code calculated the response to a field and the vibrations at Γ by perturbation theory in RPBE, for the relaxed crystal, in its magnetic order."], "by_quantity": ["birefringence: RPBE, of the electrons alone, at long wavelengths; in size", "refractive index: RPBE, of the electrons alone, at long wavelengths"], "in_general": "Perturbation theory gives the electronic permittivity and, except in most magnets, the Born charges. Where it can't take the ground state's functional, another stands in. Harmonic vibrations give the ions' part. Against measurements, r²SCAN's electronic permittivity was typically 5% off (HSE06's 2%), at worst 31% high or 66% low, and the top frequency 3%. Across 120 crystals, r²SCAN's static permittivity was typically 4% off below 20, and 21% above. Our DFT code gives the electrons' response and force constants. A repeat uses VASP. Our own scripts take slopes where runs give only forces or Berry phases, impose symmetry and sum rules, find the modes, and apply Gonze and Lee's formulas."}, "notes": ["Our DFT code calculated the response to a field and the vibrations at Γ by perturbation theory in RPBE, for the relaxed crystal, in its magnetic order."], "structure": {"cell": {"a": 6.828, "b": 8.757, "c": 4.655, "beta": 103.85}, "sites": [["Mn", "4g", 0, 0.3095, 0], ["P", "4i", 0.2126, 0, 0.4077], ["O", "2c", 0, 0, 0.5], ["O", "4i", 0.3723, 0, 0.7064], ["O", "8j", 0.2202, 0.1465, 0.2259]], "relaxed_in": "RPBE", "starting_structure": "a calculated one from the Materials Project"}, "values": {"electronic_permittivity": 3.33, "static_permittivity": 18.6, "refractive_index": 1.826, "birefringence": 0.049, "lowest_optical_vibration_at_Γ_in_cm⁻¹": 61, "highest_vibration_at_Γ_without_the_longitudinal_shift_in_cm⁻¹": 1024, "highest_vibration_at_Γ_with_the_longitudinal_shift_in_cm⁻¹": 1129}, "notes_on_the_results": {"notes": ["Electronic permittivity ε∞, with the ions held: 3.39 along b, and from 3.22 to 3.40 in the plane of a and c, with a mean of 3.33. Well below the gap and above the vibrations, the mean gives a refractive index of 1.826, and the birefringence is 0.049.", "Born charges in e, as means over directions: Mn +2.61 (principal values +2.30, +2.74 and +2.78), P +3.96, O1 −2.15 (principal values −4.55, −0.99 and −0.91), O2 −1.87 (principal values −2.92, −1.55 and −1.16), O3 −1.81 (principal values −2.79, −1.55 and −1.08).", "Static permittivity, with the ions free and the cell held: 10.8 along b, and from 9.83 to 35.3 in the plane of a and c, with a mean of 18.6. Of the 15.3 that the ions add to the mean, 9.14 comes from the vibration at 68 cm⁻¹ (kinetic energy 51% Mn, 39% O and 10% P) and 1.40 from that at 215 cm⁻¹ (52% Mn and 40% O). The lowest vibration that adds 0.1 or more is at 61 cm⁻¹ (90% O), and adds 0.90. The polar vibrations' mean frequency, weighted by what each adds and taken over inverse squares, is 81 cm⁻¹.", "Optical vibrations at Γ, without the longitudinal shift, run from 61 to 1024 cm⁻¹, and number 30. The lowest one's kinetic energy is 90% O, and the highest one's 55% O and 45% P. With the field that a long polar wave brings, the highest frequency in any direction is 1129 cm⁻¹."]}, "run_times": {"this_calculation": ["Our DFT code, RPBE DFPT Γ-point phonons, permittivity and Born charges with their ground state (22 atoms, 63 k-points, 192-point k-mesh for the field's response in a reduced basis, spin-polarised): 6.1 min on 16 vCPUs (AMD EPYC)."]}}